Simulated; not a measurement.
{"formula": "C12H13ClN2O4", "space_group": "P2_1", "property": "spin–orbit splittings at the band edges", "method": {"name": "r²SCAN with spin–orbit coupling", "program": "dft", "known_error": "In our tests on 11 semiconductors with no atom heavier than tellurium, r²SCAN's split-off energies were typically 5% under the measured ones (in Carrier and Wei, arXiv:cond-mat/0403409), while its gaps are usually too narrow, and its spin splittings have had only one test against measurement (Sakano et al., arXiv:1205.3005)."}, "notes": ["The bands, and so the gap, were made self-consistent with spin–orbit coupling, with no atom moved.", "Coordinates of k are in the reciprocal axes of the conventional cell.", "The remaining notes are on the crystal's structure and ground state.", "In a crystal of molecules, the gap in r²SCAN+rVV10 was typically 35 to 45% narrower than by G₀W₀ in our tests."], "structure": {"cell": {"a": 4.446, "b": 16.915, "c": 8.279, "beta": 95.97}, "sites": [["C", "2a", 0.0207, 0, 0.0017], ["C", "2a", 0.0219, 0.3958, 0.1859], ["C", "2a", 0.0202, 0.1812, 0.6622], ["C", "2a", 0.0474, 0.1163, 0.5577], ["C", "2a", 0.1358, 0.6129, 0.5896], ["C", "2a", 0.1856, 0.7413, 0.3838], ["C", "2a", 0.2052, 0.8551, 0.901], ["C", "2a", 0.2489, 0.9627, 0.095], ["C", "2a", 0.2727, 0.0529, 0.6013], ["C", "2a", 0.3402, 0.6727, 0.6318], ["C", "2a", 0.3513, 0.8878, 0.0461], ["C", "2a", 0.367, 0.7373, 0.5298], ["H", "2a", 0.0653, 0.5575, 0.968], ["H", "2a", 0.053, 0.4402, 0.5421], ["H", "2a", 0.1134, 0.563, 0.6693], ["H", "2a", 0.136, 0.3744, 0.2994], ["H", "2a", 0.2036, 0.7911, 0.3034], ["H", "2a", 0.2721, 0.7978, 0.8593], ["H", "2a", 0.288, 0.498, 0.2017], ["H", "2a", 0.3293, 0.1392, 0.8068], ["H", "2a", 0.3486, 0.9901, 0.2061], ["H", "2a", 0.3373, 0.3726, 0.7559], ["H", "2a", 0.4018, 0.4427, 0.526], ["H", "2a", 0.3666, 0.2943, 0.894], ["H", "2a", 0.53, 0.7837, 0.5623], ["O", "2a", 0.1892, 0.1863, 0.8063], ["O", "2a", 0.239, 0.409, 0.56], ["O", "2a", 0.2834, 0.9941, 0.509], ["O", "2a", 0.4457, 0.062, 0.7328], ["N", "2a", 0.1116, 0.4671, 0.1361], ["N", "2a", 0.4231, 0.3504, 0.867], ["Cl", "2a", 0.4326, 0.1678, 0.1829]], "relaxed_in": "r²SCAN+rVV10", "starting_structure": "a measured one from the Crystallography Open Database"}, "values": {"r²SCAN_gap_without_the_coupling_eV": 3.09, "r²SCAN_gap_with_the_coupling_eV": 3.09, "valence_top_at": "zone-boundary point k = (0.5, 0, −0.5)", "conduction_bottom_at": "zone-boundary point k = (0, 0, 0.5)", "valence_spin_splitting_meV": 0, "valence_spin_splitting_coefficient_α_eV_Å": "under 0.05", "conduction_spin_splitting_meV": 0, "conduction_spin_splitting_coefficient_α_eV_Å": "under 0.05"}, "ground_state": {"method": "r²SCAN+rVV10", "program": "dft", "energy_above_hull_meV_per_atom": 198, "magnetic_order": "none"}, "notes_on_the_results": {"notes": ["Without the coupling, neither edge is a threefold level that lies clear of the other bands, so no split-off energy is given.", "Spins at the valence edge: the band's two branches lie within 1 meV of each other. Near the zone-boundary point k = (0.5, 0, −0.5) they have no splitting that is linear in k, or one with a coefficient under 0.05 eV Å.", "Spins at the conduction edge: the band's two branches lie within 1 meV of each other. Near the zone-boundary point k = (0, 0, 0.5) they have no splitting that is linear in k, or one with a coefficient under 0.05 eV Å."]}, "run_times": {"this_property": ["r²SCAN single point, 2 runs (64 atoms): 8 s (16 k-points) and 35 s (72 k-points) on 16 vCPUs.", "r²SCAN single point with band energies, 3 runs (64 atoms, 16 k-points): from 10 s (bands at 10 k-points) to 24 s (bands at 31 k-points) on 16 vCPUs, summing to 53 s.", "r²SCAN+SOC single point with band energies (64 atoms, 16 k-points, with a search for the band edges over many further k-points): 6.0 min on 16 vCPUs (Intel Xeon).", "Together these used 2.0 vCPU-hours."]}}